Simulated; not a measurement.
{"formula": "BeCl2", "space_group": "Ibam", "property": "relaxed structure and ground state", "method": {"name": "SCAN", "program": "VASP 6.6.1", "in_general": "The crystal is relaxed with density functional theory in VASP, a plane-wave PAW code, using SCAN, a meta-GGA functional, with spin. DFT starts from a learned potential's guess (PET-MAD or PET-OMat) where that lies near the starting structure, and from the starting structure too where the guess goes far. A few collinear magnetic orders are tried wherever a moment survives, and the relaxation keeps the starting symmetry unless such an order lowers it. All this is at 0 K, for perfectly ordered crystals, without zero-point energy, spin–orbit coupling, a Hubbard U or long-range dispersion forces. VASP gives the energies, forces and stresses, and our own optimiser moves the atoms and the cell, with the stress corrected for the finite cutoff."}, "structure": {"cell": {"a": 5.334, "b": 9.851, "c": 5.221}, "sites": [["Be", "4a", 0, 0, 0.25], ["Cl", "8j", 0.2052, 0.1113, 0]], "relaxed_in": "SCAN", "starting_structure": "a measured one from the Crystallography Open Database", "before_relaxation": {"space_group": "Ibam", "cell": {"a": 5.285, "b": 9.807, "c": 5.227}, "sites": [["Be", "4a", 0, 0, 0.25], ["Cl", "8j", 0.207, 0.1117, 0]]}}, "values": {"volume_Å3_per_atom": 22.86, "density_g_per_cm3": 1.93, "formation_energy_eV_per_atom": -1.668, "band_gap_eV": 7.2, "least_direct_gap_eV": 7.5, "magnetic_order": "none"}, "measured": ["Measured at an unlisted temperature: a = 5.285 Å, b = 9.807 Å and c = 5.227 Å (Zhurnal Neorganicheskoi Khimii 45, 1619, 2000; COD 1526848). The relaxed volume is 1.3% larger. In the measured cell, the relaxed fractional coordinates put every atom within 0.01 Å of its measured place."], "notes_on_the_results": {"notes": ["Relaxed BeCl₂: space group Ibam, 6 atoms in the primitive cell, 22.86 Å³ per atom, 1.93 g/cm³", "Neighbours: Be has 4 Cl at 2.03 Å [BeCl₄ tetrahedron, angles 100 to 115°]. Cl has 2 Be at 2.03 Å (80° apart). The shortest Be–Be distance is 2.61 Å.", "The strongest bonds, judged by their lengths, form chains, and the shortest contact between those is Cl–Cl at 3.81 Å.", "Formation energy: −1.668 eV per atom, from hcp Be (space group P6_3/mmc) and Cl₂ molecules.", "Magnetism: no moments survive from a start with parallel spins.", "Band gap (SCAN): 7.20 eV, indirect, from a point near k = (0.53, 0, 0) to Γ. The least direct gap is 7.50 eV, at Γ. Here k is in the reciprocal axes of the conventional cell."]}, "run_times": {"this_calculation": ["VASP, SCAN single point (6 atoms, 32 k-points, spin-polarised, light settings): 33 s on 4 vCPUs (Intel Xeon).", "The learned potential PET-OMat, finite-difference Hessian to precondition DFT's relaxation, 2 runs (6 atoms): 9 s each on 4 vCPUs (Intel Xeon).", "VASP, SCAN relaxation, 2 runs (6 atoms, 4 steps): 1.8 min (32 k-points) and 3.7 min (144 k-points) on 4 vCPUs (AMD EPYC).", "VASP, SCAN single point with band energies (6 atoms, 72 k-points, bands at 107 k-points): 2.9 min on 4 vCPUs (AMD EPYC).", "Together these used 37 vCPU-minutes."]}}